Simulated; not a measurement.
{"material": "amorphous B₀.₆Sc₀.₄O₁.₅ on 4H-SiC", "family": "amorphous insulators on GaN and silicon carbide", "design": {"channel": "4H-SiC", "host": "B", "guest": "Sc", "share": 0.4, "nitrogen": 0}, "what": "one cell of amorphous B₀.₆Sc₀.₄O₁.₅", "formula": "Sc19B29O72", "method": "Quenched from the melt with the learned potential PET-MAD, which also gave the vibrations, and relaxed with its cell in r²SCAN (our DFT code). The gap with vibrations is from one snapshot, so its difference from the gap at rest is noisy. A gap is at Γ. It passes over one filled level for every 20 anions, and up to as many empty ones that are spread over fewer than ten atoms. The optical permittivity is from r²SCAN in VASP.", "check_against_measurements": {"summary": "Barriers for holes were compared with 18 photoemission values from three groups, mostly of simple oxides on GaN. A change of insulator within one group's values was 0.63 eV off, against 1.03 eV for predicting no change, but among the metal oxides alone it was hardly better than predicting no change. Barriers for electrons failed the same check (1.6 eV off, no better than no change), and oxynitrides, the interface's own dipole and the other properties are unchecked.", "properties": {"barrier for holes": {"bar": "missed, with an error in a change of 0.63 eV, where 0.5 was allowed and predicting no change gives 1.03", "least_change_taken_as_resolved": "0.65 eV"}}, "failed": {"barrier for electrons": "an error in a change of 1.63 eV, against a bar of 0.50 and 1.60 for predicting no change"}}, "known_limit": "Against 12 measured cases on GaN and SiC, ten of this method's conduction edges were within about 0.8 eV, as often high as low. MgO's was about 3 eV too low, and that of an oxide of Al and Ti 1.5 eV too high. So a change in the barrier for electrons between insulators was no better than predicting none.", "caveats": ["By our own rule, a cell is partly crystallised if its cations' strongest Bragg peak is over half a perfect crystal's. Glassy ones have 0.15 to 0.4 of it, and some lie between.", "The hybrid's gaps of these glasses can miss those of real films by about 2 eV either way. Silica's is 9.9 eV against a measured 8.9 (Afanas'ev and Stesmans, 2000), and MgO's barriers on GaN are 2.3 eV for holes and 0.1 for electrons, against a measured 1.2 and 2.8 (Supardan and colleagues, 2019)."], "quench_ps": 14.7, "partly_crystallised": false, "density_g_cm3": 2.582, "optical_permittivity_zz": 2.856, "gap_ev": {"r2scan": 4.755, "hse06": 6.091, "dielectric_dependent_pbe0": 7.928, "dielectric_dependent_pbe0_with_vibrations": 7.326}, "cations": {"B": {"anions_around": 3.207, "median_bond_angstrom": 1.379}, "Sc": {"anions_around": 6.158, "median_bond_angstrom": 2.13}}, "largest_force_left_ev_angstrom": 0.036, "structure_from_learned_potential": {"lattice_angstrom": [[11.434, 0.0, 0.0], [0.0, 11.434, 0.0], [0.0, 0.0, 11.434]], "sites_fractional": [["O", 0.8243, 0.6644, 0.5582], ["O", 0.4821, 0.451, 0.2633], ["O", 0.9091, 0.4291, 0.4671], ["O", 0.635, 0.1314, 0.3515], ["O", 0.6679, 0.9859, 0.0981], ["O", 0.6045, 0.7553, 0.5504], ["O", 0.9333, 0.8745, 0.4343], ["Sc", 0.0998, 0.8437, 0.4875], ["Sc", 0.9317, 0.3217, 0.6231], ["O", 0.8742, 0.9293, 0.1111], ["O", 0.6049, 0.1064, 0.5905], ["O", 0.6164, 0.3257, 0.9806], ["O", 0.412, 0.0377, 0.2949], ["O", 0.2258, 0.3325, 0.8291], ["B", 0.1938, 0.6261, 0.4546], ["O", 0.2505, 0.5244, 0.5112], ["B", 0.7123, 0.0428, 0.3421], ["B", 0.1859, 0.8888, 0.215], ["Sc", 0.1036, 0.4921, 0.7711], ["Sc", 0.0527, 0.3635, 0.1247], ["O", 0.2085, 0.4263, 0.2234], ["Sc", 0.1709, 0.0958, 0.0437], ["Sc", 0.3615, 0.3849, 0.7354], ["B", 0.8105, 0.9477, 0.7718], ["Sc", 0.9253, 0.5991, 0.4382], ["Sc", 0.8044, 0.5924, 0.7188], ["B", 0.389, 0.1374, 0.2301], ["O", 0.5145, 0.0092, 0.7561], ["O", 0.5174, 0.4273, 0.8232], ["B", 0.3917, 0.9181, 0.2771], ["B", 0.3651, 0.515, 0.4996], ["B", 0.7739, 0.985, 0.1459], ["O", 0.869, 0.0569, 0.7496], ["O", 0.3048, 0.1487, 0.1508], ["Sc", 0.0718, 0.0232, 0.7768], ["Sc", 0.7807, 0.3348, 0.9406], ["B", 0.5666, 0.4258, 0.5436], ["O", 0.2744, 0.2446, 0.6238], ["O", 0.6286, 0.4701, 0.6441], ["O", 0.7996, 0.0384, 0.2582], ["Sc", 0.7825, 0.8322, 0.5192], ["O", 0.1163, 0.8541, 0.6795], ["B", 0.3109, 0.1978, 0.5172], ["O", 0.1995, 0.6125, 0.3288], ["O", 0.5883, 0.3045, 0.52], ["B", 0.9643, 0.636, 0.1814], ["O", 0.5029, 0.2235, 0.7025], ["O", 0.4181, 0.9655, 0.9592], ["O", 0.7971, 0.8769, 0.6802], ["Sc", 0.2701, 0.7078, 0.6949], ["B", 0.8375, 0.3586, 0.2016], ["O", 0.1054, 0.3651, 0.6351], ["B", 0.1523, 0.2566, 0.6477], ["B", 0.1716, 0.3478, 0.9326], ["O", 0.0567, 0.5476, 0.1871], ["O", 0.1755, 0.9985, 0.4937], ["O", 0.4191, 0.3937, 0.0013], ["O", 0.8959, 0.6457, 0.2765], ["Sc", 0.597, 0.3058, 0.3295], ["O", 0.4331, 0.924, 0.5802], ["O", 0.0772, 0.422, 0.9404], ["B", 0.0683, 0.7907, 0.7712], ["B", 0.5052, 0.5102, 0.3592], ["O", 0.2339, 0.1848, 0.4282], ["O", 0.6005, 0.7837, 0.9255], ["O", 0.081, 0.1675, 0.6747], ["O", 0.4445, 0.6924, 0.6576], ["B", 0.1563, 0.0875, 0.4178], ["B", 0.1598, 0.5334, 0.2519], ["O", 0.2268, 0.0115, 0.8837], ["O", 0.9549, 0.6943, 0.0811], ["O", 0.7747, 0.9274, 0.8824], ["O", 0.9367, 0.4855, 0.715], ["O", 0.121, 0.8465, 0.3048], ["Sc", 0.5977, 0.9559, 0.9404], ["O", 0.8407, 0.1777, 0.9805], ["O", 0.6901, 0.9486, 0.4133], ["B", 0.5206, 0.3805, 0.9449], ["O", 0.7878, 0.6921, 0.8745], ["Sc", 0.8872, 0.8098, 0.9762], ["O", 0.4252, 0.5859, 0.4162], ["O", 0.3512, 0.8869, 0.7711], ["Sc", 0.4351, 0.7616, 0.4837], ["O", 0.8729, 0.3914, 0.0912], ["O", 0.0054, 0.8553, 0.8489], ["O", 0.1267, 0.951, 0.1327], ["Sc", 0.3492, 0.3438, 0.1495], ["O", 0.9065, 0.2305, 0.4688], ["B", 0.9528, 0.1542, 0.0029], ["O", 0.6755, 0.1228, 0.7955], ["O", 0.5992, 0.4799, 0.4306], ["B", 0.5302, 0.2111, 0.5805], ["O", 0.9319, 0.3377, 0.2797], ["B", 0.6729, 0.7257, 0.8564], ["O", 0.0285, 0.1003, 0.9247], ["O", 0.7204, 0.4666, 0.8244], ["O", 0.4277, 0.1744, 0.5037], ["O", 0.3067, 0.8737, 0.2102], ["O", 0.0137, 0.1865, 0.1029], ["O", 0.0788, 0.6505, 0.4966], ["O", 0.2021, 0.2911, 0.0329], ["B", 0.7925, 0.1501, 0.7711], ["B", 0.334, 0.9566, 0.8804], ["B", 0.6218, 0.4504, 0.7635], ["B", 0.4336, 0.9409, 0.6981], ["O", 0.468, 0.8582, 0.3452], ["B", 0.9139, 0.3261, 0.4033], ["O", 0.2783, 0.5399, 0.7439], ["O", 0.4535, 0.235, 0.2497], ["Sc", 0.5252, 0.0176, 0.4501], ["O", 0.8289, 0.2623, 0.7585], ["O", 0.7284, 0.3465, 0.2372], ["O", 0.6358, 0.6836, 0.7446], ["Sc", 0.9793, 0.9611, 0.272], ["B", 0.5779, 0.1135, 0.7167], ["O", 0.2609, 0.7333, 0.5061], ["O", 0.076, 0.0888, 0.3321], ["B", 0.5628, 0.7115, 0.6531], ["O", 0.4331, 0.4394, 0.5645], ["O", 0.1033, 0.6773, 0.7822]]}, "structure_after_r2scan": {"lattice_angstrom": [[11.497, -0.061, -0.215], [-0.061, 11.816, -0.219], [-0.215, -0.219, 10.988]], "sites_fractional": [["O", 0.8068, 0.6615, 0.5562], ["O", 0.4721, 0.4374, 0.253], ["O", 0.9053, 0.4429, 0.4648], ["O", 0.646, 0.1341, 0.3638], ["O", 0.6881, 0.0275, 0.106], ["O", 0.5911, 0.7679, 0.5669], ["O", 0.9249, 0.8148, 0.4218], ["Sc", 0.0951, 0.8277, 0.4928], ["Sc", 0.9066, 0.3305, 0.6193], ["O", 0.8675, 0.9225, 0.1283], ["O", 0.6033, 0.122, 0.5975], ["O", 0.6122, 0.3475, 0.9934], ["O", 0.4384, 0.0367, 0.2714], ["O", 0.2242, 0.28, 0.8189], ["B", 0.1929, 0.6259, 0.445], ["O", 0.2568, 0.5368, 0.5181], ["B", 0.7195, 0.0459, 0.3634], ["B", 0.1771, 0.8769, 0.2073], ["Sc", 0.0867, 0.4791, 0.7727], ["Sc", 0.0521, 0.3588, 0.113], ["O", 0.2096, 0.4199, 0.2123], ["Sc", 0.144, 0.0871, 0.096], ["Sc", 0.3625, 0.366, 0.7487], ["B", 0.8296, 0.9703, 0.7602], ["Sc", 0.9186, 0.612, 0.4304], ["Sc", 0.7985, 0.601, 0.7219], ["B", 0.4044, 0.136, 0.2172], ["O", 0.5273, 0.0174, 0.7559], ["O", 0.52, 0.4397, 0.8223], ["B", 0.3888, 0.9281, 0.2657], ["B", 0.3711, 0.5188, 0.5002], ["B", 0.7832, 0.996, 0.1646], ["O", 0.8445, 0.08, 0.7251], ["O", 0.295, 0.1582, 0.1817], ["Sc", 0.1314, 0.9986, 0.8016], ["Sc", 0.7693, 0.3465, 0.9317], ["B", 0.5633, 0.427, 0.5443], ["O", 0.2676, 0.2585, 0.6146], ["O", 0.6341, 0.4758, 0.6454], ["O", 0.8136, 0.0334, 0.2888], ["Sc", 0.7777, 0.8256, 0.524], ["O", 0.1459, 0.8269, 0.6822], ["B", 0.3019, 0.1868, 0.5218], ["O", 0.1923, 0.6031, 0.3184], ["O", 0.5778, 0.3076, 0.5222], ["B", 0.9733, 0.624, 0.1567], ["O", 0.4956, 0.2295, 0.7122], ["O", 0.4515, 0.0118, 0.9773], ["O", 0.843, 0.885, 0.6744], ["Sc", 0.2553, 0.6567, 0.6759], ["B", 0.8437, 0.37, 0.1961], ["O", 0.0751, 0.3243, 0.6706], ["B", 0.1602, 0.2385, 0.693], ["B", 0.1672, 0.3099, 0.9221], ["O", 0.0698, 0.543, 0.1475], ["O", 0.0757, 0.9941, 0.4686], ["O", 0.4038, 0.3691, 0.9683], ["O", 0.907, 0.6112, 0.2535], ["Sc", 0.6073, 0.2998, 0.3222], ["O", 0.418, 0.9379, 0.5838], ["O", 0.0774, 0.3865, 0.9241], ["B", 0.089, 0.7737, 0.7753], ["B", 0.4996, 0.5001, 0.3524], ["O", 0.2279, 0.1321, 0.4418], ["O", 0.617, 0.8213, 0.9243], ["O", 0.1307, 0.1263, 0.6993], ["O", 0.4301, 0.7001, 0.6677], ["B", 0.1283, 0.0736, 0.4021], ["B", 0.1615, 0.5251, 0.2316], ["O", 0.2429, 0.0257, 0.9513], ["O", 0.9613, 0.6974, 0.0687], ["O", 0.8008, 0.9483, 0.8767], ["O", 0.9252, 0.4914, 0.7127], ["O", 0.1331, 0.835, 0.3091], ["Sc", 0.6243, 0.9907, 0.9374], ["O", 0.8485, 0.183, 0.9281], ["O", 0.6871, 0.9544, 0.4304], ["B", 0.5165, 0.3843, 0.939], ["O", 0.7932, 0.7169, 0.8727], ["Sc", 0.9066, 0.8273, 0.9744], ["O", 0.425, 0.5796, 0.4101], ["O", 0.3376, 0.9599, 0.7856], ["Sc", 0.4244, 0.7755, 0.491], ["O", 0.8714, 0.3953, 0.0794], ["O", 0.0375, 0.844, 0.8553], ["O", 0.0985, 0.9163, 0.1235], ["Sc", 0.3495, 0.3294, 0.1387], ["O", 0.9105, 0.2474, 0.454], ["B", 0.952, 0.1466, 0.978], ["O", 0.6688, 0.1422, 0.8219], ["O", 0.595, 0.4722, 0.426], ["B", 0.5236, 0.2175, 0.5847], ["O", 0.9445, 0.3552, 0.2716], ["B", 0.6782, 0.7481, 0.8608], ["O", 0.0245, 0.0687, 0.9294], ["O", 0.7198, 0.4868, 0.8394], ["O", 0.4206, 0.1737, 0.5031], ["O", 0.2949, 0.9004, 0.1935], ["O", 0.9928, 0.193, 0.0888], ["O", 0.0815, 0.6415, 0.4986], ["O", 0.1967, 0.2688, 0.0319], ["B", 0.794, 0.1663, 0.7968], ["B", 0.3524, 0.0015, 0.9142], ["B", 0.6233, 0.4661, 0.7687], ["B", 0.4261, 0.9701, 0.7053], ["O", 0.4473, 0.8646, 0.3471], ["B", 0.9197, 0.3442, 0.397], ["O", 0.2641, 0.5049, 0.7511], ["O", 0.4804, 0.2243, 0.2114], ["Sc", 0.5249, 0.0241, 0.4533], ["O", 0.8038, 0.2794, 0.7527], ["O", 0.7392, 0.3529, 0.2393], ["O", 0.6244, 0.6846, 0.7587], ["Sc", 0.9793, 0.9339, 0.2839], ["B", 0.5796, 0.1258, 0.7284], ["O", 0.2572, 0.7316, 0.4902], ["O", 0.0876, 0.0804, 0.284], ["B", 0.5494, 0.7182, 0.6671], ["O", 0.4349, 0.4459, 0.5687], ["O", 0.106, 0.6597, 0.7812]]}, "run_times": ["r²SCAN and HSE06 on the channel's crystal in our DFT code (8 atoms): 8 s on 16 vCPUs (Intel Xeon).", "melt, quench and vibrations of the glass with PET-MAD, 6 runs (120 atoms): 2,357 to 3,299 s each on 4 vCPUs (AMD EPYC).", "r²SCAN relaxation of the glass in our DFT code, 6 runs (120 atoms): 150 to 556 s each on 16 vCPUs (AMD EPYC).", "levels of the glass in our DFT code, once with HSE06 and twice with dielectric-dependent PBE0, 6 runs (120 atoms): 279 to 596 s each on 16 vCPUs (AMD EPYC, Intel Xeon).", "melt and quench of the insulator on the channel with PET-MAD, 10 runs (290 atoms): 1,171 to 2,320 s each on 16 vCPUs (AMD EPYC, Intel Xeon).", "r²SCAN relaxation of the stack in our DFT code, 10 runs (386 atoms): 237 to 563 s each on 16 vCPUs (AMD EPYC, Intel Xeon)."]}